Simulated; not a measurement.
{"formula": "Tl8HfMo6O24", "space_group": "C2/m", "property": "band gap", "method": {"name": "HSE06, without phonons or spin–orbit coupling, but for the values that name the coupling", "program": "dft"}, "notes": ["The change that spin–orbit coupling makes to the gap is from HSE06 made self-consistent with it.", "HSE06's band edges weren't searched for again with the coupling, so its gap with that may really be narrower.", "Coordinates of k are in the reciprocal axes of the conventional cell."], "caution": "The crystal's structure or ground state is in some doubt; see the notes after the results.", "values": {"band_gap_eV": 4.41, "gap_type": "direct", "valence_top_at": "zone-boundary point k = (0, 1, 0.5)", "conduction_bottom_at": "zone-boundary point k = (0, 1, 0.5)", "least_direct_gap_eV": 4.41, "band_gap_with_spin_orbit_eV": 4.27, "least_direct_gap_with_spin_orbit_eV": 4.27}, "structure": {"cell": {"a": 9.955, "b": 18.965, "c": 7.873, "beta": 108.49}, "sites": [["Tl", "4g", 0, 0.3351, 0], ["Tl", "4i", 0.2203, 0, 0.1485], ["Tl", "8j", 0.1898, 0.3238, 0.6071], ["Hf", "2c", 0, 0, 0.5], ["Mo", "4i", 0.3895, 0, 0.7152], ["Mo", "8j", 0.1021, 0.157, 0.795], ["O", "4i", 0.2176, 0, 0.5373], ["O", "4i", 0.3501, 0, 0.9164], ["O", "8j", 0.0096, 0.4256, 0.2979], ["O", "8j", 0.0139, 0.229, 0.2644], ["O", "8j", 0.0141, 0.0757, 0.6939], ["O", "8j", 0.1747, 0.1475, 0.0284], ["O", "8j", 0.2399, 0.1751, 0.7086]], "relaxed_in": "r²SCAN", "starting_structure": "a calculated one from the Materials Project"}, "ground_state": {"method": "r²SCAN", "program": "dft", "energy_above_hull_meV_per_atom": 0, "band_gap_eV": 3.68, "band_gap_with_spin_orbit_eV": 3.56, "magnetic_order": "none"}, "notes_on_the_results": {"notes": ["The remaining notes are on the crystal's structure and ground state.", "The ground state's band edges weren't searched for again with spin–orbit coupling, so its gap with that may be too wide."], "on_the_method": {"known_error": "In our tests on 35 oxides of early transition metals to which it gave over 4 eV, HSE06's gap was always wider than the measured one, mostly an edge of absorption, by 1.0 eV on average."}}, "run_times": {"this_property": ["HSE06 single point with band energies (39 atoms, 12 k-points, bands at 3 k-points): 29 s on 32 vCPUs (AMD EPYC).", "HSE06 single point with band energies (39 atoms, 6 k-points, bands at 1 k-point): 27 s on 16 vCPUs (AMD EPYC).", "HSE06+SOC single point with band energies (39 atoms, 6 k-points, bands at 1 k-point): 1.9 min on 32 vCPUs (AMD EPYC).", "Together these used 85 vCPU-minutes."]}}